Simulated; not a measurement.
{"formula": "Ca2YSnN", "space_group": "P4/mmm", "property": "electric field gradients and quadrupole couplings", "method": {"name": "r²SCAN", "program": "dft", "known_error": "In our tests on 74 crystals, 83 quadrupole couplings of various elements lay typically 10% from the measured ones, and within 25% four times in five, though small ones can be far off."}, "notes": ["The gradients are for atoms at rest. Vzz is the tensor's principal value of largest size. A coupling is the size of eQVzz/h, for the isotope's tabulated quadrupole moment Q (Stone, IAEA, INDC(NDS)-0833, 2021).", "Spin–orbit coupling is left out, which can move the gradients at and beside Sn. In our tests it moved some heavy elements' by next to nothing, and Bi's in Bi₂Se₃ by over half."], "caution": "Some of these results are doubtful; see the notes after them.", "structure": {"cell": {"a": 4.84, "c": 4.815}, "sites": [["Ca", "2e", 0, 0.5, 0.5], ["Y", "1a", 0, 0, 0], ["Sn", "1c", 0.5, 0.5, 0], ["N", "1b", 0, 0, 0.5]], "relaxed_in": "r²SCAN", "starting_structure": "a calculated one from the Alexandria database"}, "values": {"sites": {"Ca": {"Vzz_1e21_V_per_m2": -7.28, "asymmetry": 0.04, "isotope": "43Ca", "quadrupole_coupling_size_MHz": 7.18, "highest_NQR_line_MHz": 1.54}, "Y": {"Vzz_1e21_V_per_m2": -20.3, "asymmetry": 0.0}, "Sn": {"Vzz_1e21_V_per_m2": -6.04, "asymmetry": 0.0}, "N": {"Vzz_1e21_V_per_m2": -0.59, "asymmetry": 0.0, "Vzz_axis": "along c (towards a neighbouring Y)", "isotope": "14N", "quadrupole_coupling_size_MHz": 0.294, "highest_NQR_line_MHz": 0.22}}}, "ground_state": {"method": "r²SCAN", "program": "dft", "energy_above_hull_meV_per_atom": 64, "magnetic_order": "none"}, "notes_on_the_results": {"notes": ["By Löwdin's projections, N's p orbital along the axis of Vzz holds 1.46 electrons, and the two across it 1.44 each on average. These counts move charge from anions to cations, so they compare only between sites with like neighbours, and to about 0.03 electron. In our tests an imbalance of under 0.2 electron followed the gradient poorly.", "At Ca, Y and Sn, a coarser mesh of k-points may change the gradient by up to a quarter, or by 0.04 × 10²¹ V/m² where it is small."]}, "run_times": {"this_property": ["r²SCAN single point with electric field gradients, 2 runs (5 atoms): 12 s (1,694 k-points) and 22 s (3,528 k-points) on 4 vCPUs (AMD EPYC).", "r²SCAN single point (5 atoms, 700 k-points): 11 s on 4 vCPUs (AMD EPYC).", "Together these used 3.0 vCPU-minutes."]}}